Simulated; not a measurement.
{"formula": "NpOCl3", "space_group": "P4_2/mnm", "property": "relaxed structure and formation energy", "method": {"name": "r²SCAN+rVV10", "program": "dft", "known_error": "On compounds of Pa to Cm in our tests, with or without rVV10, it missed over 50 measured formation enthalpies by 0.07 to 0.08 eV per atom and 147 volumes by 2.2% on average."}, "notes": ["A learned potential took the relaxation's first steps, and DFT finished it. No distortion of lower symmetry was looked for, except any that an order of spins or orbitals brings, so the crystal may be unstable against one.", "The values with spin–orbit coupling rest on a further run, with no atom moved and the spins started along c. All the others leave it out. With Pa to Cm we haven't tested the coupling's effect on the formation energy against measurement, and it can differ much between functionals and between programs.", "The hull is built from a list of measured and predicted phases of these elements, in the same method. Most of those were relaxed by a learned potential and then loosely by DFT, which in a few left the potential's cell as it was.", "In our tests the cohesive energies of Th to Cm missed by up to 1 eV per atom.", "A label such as Cl1 counts that element's sites, in the structure's order.", "The formation energy is relative to α-Np, O₂ molecules and Cl₂ molecules.", "Our list of phases has no other structure of this formula, so none was compared.", "A partly filled 5f shell has several states in r²SCAN, and a calculation can end in one that is up to 0.1 eV per atom above the lowest, with another gap and another ranking of the magnetic orders.", "The moments on neptunium are the spins alone, without the orbital moment, which opposes the spin and is usually as large or larger. The real moments on neptunium, and their order, may be quite different, or they may vanish.", "Neptunium has no stable isotope, so this crystal is radioactive.", "Its gap is called direct or indirect in the zone of the magnetic cell, which is twice as large as the crystal's primitive cell and folds its bands. r²SCAN puts the filled 5f levels of neptunium too high and the empty ones too low, so the real gap may be much wider than r²SCAN's, as it was by 1.5 to 2 eV in our tests of three dioxides.", "With spin–orbit coupling a gap in r²SCAN+rVV10 is usually too narrow, so it needn't be nearer the real one than the gap without.", "r²SCAN+rVV10 can choose the wrong magnetic order, or give one to a crystal that really has none."], "caution": "Some of these results are doubtful; see the notes after them.", "values": {"formation_energy_eV_per_atom": -2.239, "energy_above_hull_meV_per_atom": 65, "cohesive_energy_eV_per_atom": 4.58, "band_gap_eV": 1.06, "gap_is_direct": true, "least_direct_gap_eV": 1.06, "density_g_per_cm3": 4.67, "volume_Å3_per_atom": 25.53, "magnetic_order": "antiferromagnetic", "kind_of_order_is_decided_in_this_method": true, "net_moment_μB_per_formula_unit": 0.0, "formation_energy_with_spin_orbit_eV_per_atom": -2.265, "band_gap_with_spin_orbit_eV": 0.68, "dimensions_of_bonding": 1, "is_polar": false, "nearest_neighbours_Å": {"Np–O": 2.03, "Np–Cl": 2.47}, "neighbours": {"Np": "2 O at 2.03 Å (176° apart) and 4 Cl (2 at 2.47 and 2 at 2.71 Å) [NpO₂Cl₄ octahedron, angles 79 to 98°]", "O": "2 Np at 2.03 Å (176° apart)", "Cl1": "2 Np at 2.71 Å (101° apart)", "Cl2": "1 Np at 2.47 Å"}, "lowest_mixture_of_other_formulas": [{"formula": "NpO2Cl2", "space_group": "Pnma", "share_of_atoms": 0.5, "formation_energy_eV_per_atom": -2.423, "structure_is_by_analogy": true}, {"formula": "NpCl4", "space_group": "I4_1/a", "share_of_atoms": 0.5, "formation_energy_eV_per_atom": -2.186, "structure_is_by_analogy": true}], "energy_above_that_mixture_meV_per_atom": 65}, "structure": {"cell": {"a": 11.213, "c": 4.061}, "sites": [["Np", "4f", 0.1322, 0.1322, 0], ["O", "4g", 0.3722, 0.6278, 0], ["Cl", "4g", 0.1081, 0.8919, 0], ["Cl", "8i", 0.1177, 0.3522, 0]], "relaxed_in": "r²SCAN+rVV10", "before_relaxation": {"source": "a guess, made by putting other elements into another crystal's structure, and relaxing or resizing it with learned potentials", "space_group": "P4_2/mnm", "cell": {"a": 12.386, "c": 4.059}, "sites": [["Np", "4f", 0.1188, 0.1188, 0], ["O", "4g", 0.3882, 0.6118, 0], ["Cl", "4g", 0.0991, 0.9009, 0], ["Cl", "8i", 0.1096, 0.3179, 0]]}}, "notes_on_the_results": {"notes": ["Through its 2 O and 4 Cl, Np shares an edge with 1 Np, and corners with 2 Np (Np–O–Np 176°).", "The strongest bonds, judged by their lengths, form chains, and the shortest contact between those is Cl–Cl at 3.62 Å.", "The NpCl₄ in the mixture lies 5 meV per atom below a measured form, which is in space group I4_1/amd (COD 4031207).", "In its magnetic order, a distortion shifts atoms by up to 0.04 Å, which is averaged out in the structure that is given.", "Its band edges weren't searched for again with spin–orbit coupling, so its gap with that may be too wide."]}, "run_times": {"relaxation_and_ground_state": ["The learned potential PET-OMat, first guess at the structure, which DFT may not use (20 atoms): 9 s on 4 vCPUs (Intel Xeon).", "r²SCAN+rVV10 single point, 2 runs (20 atoms): 31 s (63 k-points, light settings) and 2.2 min (16 k-points, spin-polarised) on 4 vCPUs (AMD EPYC).", "r²SCAN+rVV10 single point, 27 runs (spin-polarised): from 27 s (20 atoms, 63 k-points, light settings) to 6.6 min (40 atoms, 16 k-points, light settings) on 16 vCPUs, summing to 58 min.", "r²SCAN+rVV10 relaxation, 5 runs (spin-polarised): from 2.2 min (20 atoms, 192 k-points, 2 steps) to 5.3 min (20 atoms, 81 k-points, 13 steps) on 16 vCPUs (AMD EPYC), summing to 19 min.", "r²SCAN+rVV10 single point with band energies, 4 runs (40 atoms, spin-polarised): from 2.3 min (8 k-points, bands at 14 k-points) to 5.0 min (54 k-points, bands at 32 k-points) on 16 vCPUs (AMD EPYC), summing to 14 min.", "r²SCAN+rVV10+SOC single point with band energies (40 atoms, 8 k-points, bands at 14 k-points): 27 min on 16 vCPUs (AMD EPYC).", "Together these used 32 vCPU-hours."]}}